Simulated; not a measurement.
{"formula": "Ca2N2Br", "space_group": "C2/c", "property": "relaxed structure and formation energy", "method": {"name": "r²SCAN", "program": "dft", "known_error": "On compounds other than oxides and halides in our tests, it missed measured formation enthalpies by 0.06 eV per atom and volumes by 1.6% on average. Its competing phases and elements may have used any of our builds. Put on one zero, their energies agreed within 0.13 meV per atom in nine of ten, but about one magnetic run in fifty ended in another state."}, "notes": ["A learned potential took the relaxation's first steps, and DFT finished it. No distortion of lower symmetry was looked for, except any that an order of spins or orbitals brings, so the crystal may be unstable against one.", "The hull is built from a list of measured and predicted phases of these elements, in the same method. Most of those were relaxed by a learned potential and then loosely by DFT, which in a few left the potential's cell as it was.", "The states at the Fermi level are averaged over about 0.1 eV.", "The formation energy is relative to fcc Ca, N₂ molecules and solid Br₂.", "Our list of phases has no other structure of this formula, so none was compared."], "values": {"formation_energy_eV_per_atom": -1.269, "energy_above_hull_meV_per_atom": 47, "cohesive_energy_eV_per_atom": 4.28, "band_gap_eV": 0.0, "states_at_fermi_level_per_eV_per_atom": 0.26, "unenhanced_sommerfeld_coefficient_mJ_per_K2_per_mol_of_atoms": 0.62, "density_g_per_cm3": 3.46, "volume_Å3_per_atom": 18.04, "magnetic_order": "none", "dimensions_of_bonding": 3, "is_polar": false, "nearest_neighbours_Å": {"N–N": 1.32, "Ca–N": 2.23, "Ca–Br": 3.02}, "neighbours": {"Ca": "5 N at 2.23 to 2.72 Å and 3 Br (1 at 3.02, 1 at 3.10 and 1 at 3.24 Å)", "N": "1 N at 1.32 Å and 5 Ca at 2.23 to 2.72 Å", "Br": "6 Ca (2 at 3.02, 2 at 3.10 and 2 at 3.24 Å)"}, "shortest_distances_of_other_pairs_Å": {"Ca–Ca": 3.36}, "lowest_mixture_of_other_formulas": [{"formula": "Ca2NBr", "space_group": "R-3m", "share_of_atoms": 0.8, "formation_energy_eV_per_atom": -1.641, "structure_is_from": "the Materials Project"}, {"formula": "N2", "space_group": "Pa-3", "share_of_atoms": 0.2, "formation_energy_eV_per_atom": -0.016, "structure_is_from": "the Materials Project"}], "energy_above_that_mixture_meV_per_atom": 47}, "structure": {"cell": {"a": 14.399, "b": 3.945, "c": 6.508, "beta": 102.61}, "sites": [["Ca", "8f", 0.1553, 0.2021, 0.1626], ["N", "8f", 0.222, 0.3657, 0.5279], ["Br", "4e", 0, 0.7459, 0.25]], "relaxed_in": "r²SCAN", "before_relaxation": {"source": "a calculated one from the Alexandria database", "space_group": "C2/c", "cell": {"a": 14.453, "b": 4.008, "c": 6.553, "beta": 102.24}, "sites": [["Ca", "8f", 0.1565, 0.1985, 0.1559], ["N", "8f", 0.2234, 0.3705, 0.5263], ["Br", "4e", 0, 0.7511, 0.25]]}}, "notes_on_the_results": {"notes": ["Through its 5 N and 3 Br, Ca shares faces with 4 Ca, edges with 10 Ca, and corners with 3 Ca.", "No moments survive from a start with parallel spins. The first, coarse run had moments, which died in the relaxation.", "Its electrons could fill whole bands, but these overlap the next by at least 1.16 eV."]}, "run_times": {"relaxation_and_ground_state": ["The learned potential PET-MAD, first guess at the structure, which DFT may not use (10 atoms): 12 s on 4 vCPUs (AMD EPYC).", "r²SCAN single point, 2 runs (10 atoms): 13 s (200 k-points, light settings) and 20 s (72 k-points, spin-polarised) on 4 vCPUs (Intel Xeon).", "r²SCAN single point, 2 runs (10 atoms): 5 s (200 k-points, spin-polarised, light settings) and 17 s (540 k-points) on 16 vCPUs.", "r²SCAN relaxation, 2 runs (10 atoms, 225 k-points, spin-polarised, 7 steps): 31 to 33 s each on 16 vCPUs (Intel Xeon).", "r²SCAN single point with band energies (10 atoms, 240 k-points, bands at 333 k-points): 10 s on 16 vCPUs (Intel Xeon).", "Together these used 29 vCPU-minutes."]}}